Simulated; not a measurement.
{"formula": "La7Ta3W4O30", "space_group": "P-1", "property": "relaxed structure and formation energy", "method": {"name": "r²SCAN", "program": "dft", "known_error": "On oxides and halides in our tests, it missed measured formation enthalpies by 0.07 eV per atom and volumes by 1% on average. Its competing phases and elements may have used any of our builds. Put on one zero, their energies agreed within 0.13 meV per atom in nine of ten, but about one magnetic run in fifty ended in another state."}, "notes": ["A learned potential took the relaxation's first steps, and DFT finished it. No distortion of lower symmetry was looked for, except any that an order of spins or orbitals brings, so the crystal may be unstable against one.", "The values with spin–orbit coupling rest on a further run, with no atom moved. All the others leave it out.", "The hull is built from a list of measured and predicted phases of these elements, in the same method. Most of those were relaxed by a learned potential and then loosely by DFT, which in a few left the potential's cell as it was.", "In our tests the cohesive energies of 22 transition metals missed by 0.4 eV per atom on average, and a compound carries its elements' errors in proportion.", "A label such as La1 counts that element's sites, in the structure's order.", "Our list of phases has no other structure of this formula, so none was compared.", "The relaxed crystal is itself among the listed phases, one from the Materials Project.", "In a wide-gap oxide of Ti, V, Nb, Ta, Mo or W, the gap in r²SCAN is typically 0 to 15% below the measured edge of absorption, by our tests."], "structure": {"cell": {"a": 6.871, "b": 10.127, "c": 10.136, "alpha": 114.91, "beta": 103.21, "gamma": 102.78}, "sites": [["La", "1a", 0, 0, 0], ["La", "2i", 0.1239, 0.5688, 0.7671], ["La", "2i", 0.3593, 0.2355, 0.8089], ["La", "2i", 0.4526, 0.8157, 0.5708], ["Ta", "1d", 0.5, 0, 0], ["Ta", "2i", 0.1491, 0.7867, 0.1714], ["W", "2i", 0.0213, 0.1692, 0.3798], ["W", "2i", 0.3599, 0.3824, 0.2127], ["O", "2i", 0.0107, 0.9487, 0.2254], ["O", "2i", 0.0288, 0.6539, 0.5234], ["O", "2i", 0.0541, 0.3345, 0.79], ["O", "2i", 0.0734, 0.283, 0.0591], ["O", "2i", 0.2078, 0.9527, 0.6093], ["O", "2i", 0.2165, 0.8623, 0.8266], ["O", "2i", 0.2125, 0.2258, 0.2818], ["O", "2i", 0.2476, 0.2021, 0.5365], ["O", "2i", 0.2626, 0.655, 0.0419], ["O", "2i", 0.2896, 0.537, 0.3388], ["O", "2i", 0.3626, 0.9668, 0.1418], ["O", "2i", 0.3886, 0.8641, 0.3499], ["O", "2i", 0.3936, 0.1767, 0.0374], ["O", "2i", 0.4027, 0.6152, 0.6593], ["O", "2i", 0.4937, 0.5176, 0.864]], "relaxed_in": "r²SCAN", "before_relaxation": {"source": "a calculated one from the Materials Project", "space_group": "P-1", "cell": {"a": 6.951, "b": 10.238, "c": 10.245, "alpha": 115.08, "beta": 103.26, "gamma": 102.72}, "sites": [["La", "1a", 0, 0, 0], ["La", "2i", 0.1229, 0.5651, 0.7657], ["La", "2i", 0.3635, 0.2401, 0.8082], ["La", "2i", 0.4494, 0.8136, 0.5671], ["Ta", "1d", 0.5, 0, 0], ["Ta", "2i", 0.1477, 0.7861, 0.1704], ["W", "2i", 0.0177, 0.1659, 0.3772], ["W", "2i", 0.3592, 0.3789, 0.212], ["O", "2i", 0.0091, 0.9491, 0.225], ["O", "2i", 0.0293, 0.6534, 0.5197], ["O", "2i", 0.0563, 0.3355, 0.7923], ["O", "2i", 0.0685, 0.2806, 0.0574], ["O", "2i", 0.2116, 0.9544, 0.6082], ["O", "2i", 0.2155, 0.862, 0.8251], ["O", "2i", 0.2158, 0.2272, 0.2815], ["O", "2i", 0.2509, 0.2029, 0.537], ["O", "2i", 0.264, 0.6558, 0.0427], ["O", "2i", 0.2872, 0.539, 0.3361], ["O", "2i", 0.3617, 0.9679, 0.1409], ["O", "2i", 0.3855, 0.8652, 0.3506], ["O", "2i", 0.3926, 0.1768, 0.0371], ["O", "2i", 0.3968, 0.6117, 0.6559], ["O", "2i", 0.4922, 0.5182, 0.8656]]}}, "values": {"formation_energy_eV_per_atom": -3.238, "energy_above_hull_meV_per_atom": 0, "cohesive_energy_eV_per_atom": 7.07, "band_gap_eV": 3.85, "gap_is_direct": false, "least_direct_gap_eV": 3.89, "density_g_per_cm3": 7.8, "volume_Å3_per_atom": 13.21, "magnetic_order": "none", "formation_energy_with_spin_orbit_eV_per_atom": -3.232, "band_gap_with_spin_orbit_eV": 3.78, "least_direct_gap_with_spin_orbit_eV": 3.8, "dimensions_of_bonding": 3, "is_polar": false, "nearest_neighbours_Å": {"W–O": 1.79, "Ta–O": 1.86, "La–O": 2.4}, "neighbours": {"La1": "12 O at 2.54 to 2.74 Å [LaO₁₂ icosahedron]", "La2, La3 and La4": "9 O at 2.40 to 2.94 Å [1 more O at 3.20 to 3.29 Å]", "Ta1": "6 O (2 at 1.99 and 4 at 2.00 Å) [TaO₆ octahedron, angles 86 to 94°]", "Ta2": "6 O at 1.86 to 2.25 Å [TaO₆ octahedron, uneven bonds, angles 78 to 108°]", "W1 and W2": "6 O at 1.79 to 2.20 Å [WO₆ octahedron, uneven bonds, angles 79 to 105°]", "O1 and O4": "1 Ta at 2.02 to 2.19 Å, 1 W at 1.93 to 2.09 Å (Ta–O–W 149 to 150°) and 2 La at 2.54 to 2.65 Å", "O2 and O15": "1 W at 1.79 to 1.80 Å and 3 La at 2.56 to 2.94 Å", "O3 and O9": "1 Ta at 1.87 to 1.89 Å and 2 La at 2.40 to 2.52 Å", "O5, O8, O10 and O14": "1 W at 1.80 to 1.83 Å and 2 La at 2.40 to 2.58 Å", "O6 and O13": "1 Ta at 2.00 Å, 1 W at 2.19 to 2.20 Å (Ta–O–W 146°) and 2 La at 2.60 to 2.73 Å", "O7": "2 W at 1.95 and 2.14 Å (150° apart) and 2 La at 2.58 and 2.66 Å", "O11": "2 Ta at 1.99 and 2.25 Å (144° apart) and 2 La at 2.57 and 2.74 Å", "O12": "1 Ta at 1.86 Å and 3 La (1 at 2.45, 1 at 2.70 and 1 at 2.86 Å)"}, "shortest_distances_of_other_pairs_Å": {"La–Ta": 3.4, "La–W": 3.42, "W–W": 3.95, "Ta–W": 3.96}, "lowest_mixture_of_other_formulas": [{"formula": "La2W2O9", "space_group": "P2_1/c", "share_of_atoms": 0.591, "formation_energy_eV_per_atom": -3.036, "structure_is_by_analogy": true}, {"formula": "LaTaO4", "space_group": "P2_1/c", "share_of_atoms": 0.409, "formation_energy_eV_per_atom": -3.521, "structure_is_from": "the Materials Project"}], "energy_above_that_mixture_meV_per_atom": -4}, "notes_on_the_results": {"notes": ["Through its 12 O, La1 shares faces with 4 Ta and 4 W, and edges with 6 La. Through their 9 O, La2 and La4 each share edges with 6 La, 1 Ta and 3 W, and corners with 2 Ta and 1 W. Through its 9 O, La3 shares edges with 6 La, 2 Ta and 2 W, and corners with 1 Ta and 2 W. Through its 6 O, Ta1 shares faces with 2 La, and corners with 6 La, 2 Ta (Ta–O–Ta 144°) and 4 W. Through its 6 O, Ta2 shares a face with 1 La, edges with 4 La, and corners with 2 La, 1 Ta (Ta–O–Ta 144°) and 2 W. Through its 6 O, each W shares a face with 1 La, edges with 4 La, and corners with 2 La, 2 Ta and 1 W (W–O–W 150°).", "The formation energy is relative to double hcp La, bcc Ta, bcc W and O₂ molecules.", "The La₂W₂O₉ in the mixture lies 4 meV per atom below a measured form, which is in space group P-1 (COD 1507758).", "No moments survive from a start with parallel spins.", "The band gap is indirect, from the zone-boundary point k = (0, 0.5, 0) to Γ. The least direct gap lies at Γ. Here k is in the reciprocal axes of the conventional cell."]}, "run_times": {"relaxation_and_ground_state": ["The learned potential PET-MAD, first guess at the structure, which DFT may not use (44 atoms): 20 s on 4 vCPUs (Intel Xeon).", "r²SCAN single point, 2 runs (44 atoms): 12 s (12 k-points) and 27 s (36 k-points, spin-polarised) on 16 vCPUs.", "r²SCAN single point (44 atoms, 96 k-points): 64 s on 4 vCPUs (Intel Xeon 6975P-C).", "r²SCAN relaxation (44 atoms, 36 k-points, 7 steps): 27 s on 16 vCPUs (AMD EPYC).", "r²SCAN single point with band energies, 2 runs (44 atoms, 36 k-points): 34 s (bands at 47 k-points) and 43 s (bands at 76 k-points) on 16 vCPUs (AMD EPYC).", "r²SCAN+SOC single point with band energies (44 atoms, 12 k-points, bands at 10 k-points): 26 s on 16 vCPUs (AMD EPYC).", "Together these used 51 vCPU-minutes."]}}